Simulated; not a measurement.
{"formula": "GaAs", "space_group": "F-43m", "property": "relaxed structure and ground state", "method": {"name": "revPBE", "program": "dft", "in_general": "The crystal is relaxed with density functional theory in a plane-wave PAW code, using revPBE, a GGA functional, with spin. DFT starts from a learned potential's guess (PET-MAD or PET-OMat) where that lies near the starting structure, and from the starting structure too where the guess goes far. A few collinear magnetic orders are tried wherever a moment survives, and the relaxation keeps the starting symmetry unless such an order lowers it. All this is at 0 K, for perfectly ordered crystals, without zero-point energy, spin–orbit coupling, a Hubbard U or long-range dispersion forces."}, "structure": {"cell": {"a": 5.788}, "sites": [["Ga", "4a", 0, 0, 0], ["As", "4c", 0.25, 0.25, 0.25]], "relaxed_in": "revPBE", "starting_structure": "a measured one from the Crystallography Open Database", "before_relaxation": {"space_group": "F-43m", "cell": {"a": 5.654}, "sites": [["Ga", "4a", 0, 0, 0], ["As", "4c", 0.25, 0.25, 0.25]]}}, "values": {"volume_Å3_per_atom": 24.24, "density_g_per_cm3": 4.95, "formation_energy_eV_per_atom": -0.334, "band_gap_eV": 0.09, "least_direct_gap_eV": 0.09, "magnetic_order": "none"}, "measured": ["Measured at an unlisted temperature: a = 5.654 Å (Wyckoff, Crystal Structures, volume 1, 1963; COD 9008845). The relaxed volume is 7.3% larger."], "notes_on_the_results": {"notes": ["Relaxed GaAs: space group F-43m, 2 atoms in the primitive cell, 24.24 Å³ per atom, 4.95 g/cm³", "Neighbours: Ga has 4 As at 2.51 Å [GaAs₄ tetrahedron]. As has 4 Ga at 2.51 Å.", "Formation energy: −0.334 eV per atom, from α-Ga (space group Cmce) and grey As (space group R-3m).", "Magnetism: no moments survive from a start with parallel spins.", "Band gap (revPBE): 0.09 eV, direct, at Γ."]}, "run_times": {"this_calculation": ["revPBE single point, 3 runs (2 atoms): from 1 s (10×10×10 k-mesh, light settings) to 2 s (10×10×10 k-mesh, spin-polarised, light settings) on 4 vCPUs (Intel Xeon), summing to 5 s.", "revPBE relaxation, 3 runs (2 atoms): from 6 s (12×12×12 k-mesh, 3 steps) to 12 s (16×16×16 k-mesh, 3 steps) on 4 vCPUs (Intel Xeon), summing to 29 s.", "revPBE single point with band energies, 3 runs (2 atoms, 1,024 k-points): from 2 s (bands at 9 k-points) to 4 s (bands at 13 k-points) on 4 vCPUs (Intel Xeon), summing to 9 s.", "Together these used 2.9 vCPU-minutes."]}}